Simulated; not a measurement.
{"fragment": "NiHCl", "formula": "NiHCl", "face": "Ni(111)", "about": "Part of a network of reactions for the thermal atomic layer deposition of Ni on itself. The slab was cut from the crystal at rev-vdW-DF2's lattice (a = 3.497 Å), and is 6.1 Å thick, with its lowest 50% of atoms held. It's a magnet in rev-vdW-DF2, with up to 0.7 μB on an atom, and the learned potentials that proposed its structures take no spin. In rev-vdW-DF2's tests of this slab with Cl, CO and an adatom, a finer k-mesh than the energies' moved an energy of adsorption by up to 0.01 eV (0.8%), a wider cell (where the site was the same) by 0.007 eV (0.4%), and more held layers by 0.01 eV (0.6%), where the percentages are of those energies' mean size. r²SCAN+rVV10 makes the clean slab a stronger magnet than rev-vdW-DF2 does (0.81 μB an atom against 0.65), and can stand apart on it: counted from CH₄ and H₂, it puts a C atom 0.48 eV higher, against at most 0.13 on the pure metals without spin.", "method": "Plane-wave PAW DFT. rev-vdW-DF2 made the structures and vibrations, from starts that learned potentials proposed, and r²SCAN+rVV10, optB88-vdW and RPBE are single points on those structures. optB88-vdW is close kin to rev-vdW-DF2, so their agreement shows little, and RPBE has no dispersion, so it binds large fragments too weakly. A star marks what is adsorbed. Each fragment is alone in its cell on a clean face, where a film that grows is crowded and rough. Energies are electronic, with no zero-point energy unless they say so. The slab is Ni64, with its lowest 32 atoms held, in a cell of 0.85 nm² by 22.5 Å, with a dipole correction. Its k-mesh is 2×2 shifted for structures and 3×3 shifted for energies, which are extrapolated from a Gaussian smearing of 0.2 eV. Each energy had a search for lower electronic states. rev-vdW-DF2's also tested for a magnet, and the other methods have spin only where it found one. Free molecules and solids were relaxed in rev-vdW-DF2 too, in cells and meshes of their own, and each method has one cutoff for them and the slab. Atoms count as bonded within 1.22 times the sum of their covalent radii plus 0.1 Å, and hollows of different stacking aren't told apart. Wavenumbers are with the slab held still, so by the reduced mass the stretch of a bond to one of its atoms is too low, by up to about half where that atom is much the lighter.", "search": "The learned potential PET-MAD relaxed 40 starts, which were made by docking it at random sites. It then tried 16 changes to the lowest. Another learned potential relaxed 96 more starts. DFT relaxed 3 of the proposed structures.", "known_errors": ["Against 9 binding energies of H, O and small molecules on Ru, Rh and Ir, derived from measurements, the mean absolute error was 0.33 eV (29% of the mean size) in rev-vdW-DF2, 0.49 (43%) in r²SCAN+rVV10, 0.33 (29%) in optB88-vdW and 0.29 (25%) in RPBE. In rev-vdW-DF2, all of them were too strong. RPBE's error is mostly that of NH₃ and two alkanes, which it binds too weakly or not at all. In rev-vdW-DF2, 7 differences between them of over 0.2 eV (0.61 on average) were 25% off, and 100% had the right sign. So rev-vdW-DF2 missed our pass mark (0.2 eV and 25%, with differences under 50% off and 85% right in sign). Trends between faces are barely tested. No measured case had a halogen, a precursor or a large ligand, or was on Mo or a compound.", "In all 26 whole reactions that were checked against tabulated enthalpies (of metal halides, carbonyls and RuO₄), all four methods put the way from the gaseous precursor to the film too far uphill, by a mean 1.6 to 1.9 eV a molecule (47% to 57% of the mean size). Their spread doesn't show this error, and how it's shared among the steps is unknown.", "A random 75 early fragments were searched again, about three times as hard and from another seed. In rev-vdW-DF2 that found a state over 0.1 eV lower (3% of a mean formation energy) in 6 of them, by at most 0.8 eV. The larger ones among them had had about 50 to 65 starts on PET-MAD, where later ones have 112."], "first_starts_that_became_something_else_on_PET-MAD": {"NiCl* + H*": 1}, "formation_energy_eV": {"reaction": "Ni(solid) + HCl(g) → NiHCl*", "rev-vdW-DF2": -0.9, "r²SCAN+rVV10": -1.22, "optB88-vdW": -0.98, "RPBE": -0.44, "range": "0.78 eV, 88% of their mean size (0.32 eV without RPBE)", "signs": "agree"}, "in_rev-vdW-DF2": {"bonded": "Ni to 3 Ni; Cl to 1 Ni; H to 1 Ni", "bonds_to_the_slab_Å": {"Ni1–Ni(s)": [2.3, 2.3, 2.47], "Cl2–Ni(s)": [2.29], "H3–Ni(s)": [1.61]}, "own_bonds_Å": {"Ni1–Cl2": 2.16, "Ni1–H3": 1.59}, "bader_charge_e": -0.37, "bader_charges_e": {"Ni1": 0.33, "Cl2": -0.48, "H3": -0.23}, "work_function_eV": {"clean": 5.33, "with_it": 5.3}, "d_band_centre_of_the_bonded_atoms_when_clean_eV": -1.46, "moment_of_the_cell_μB": {"clean": 41.45, "with_it": 41.95}, "largest_move_of_a_slab_atom_Å": 0.15, "wavenumbers_cm-1": "53 81 122 176 210 317 323 1286 1369", "poses_and_their_eV_above_it_on_the_structures_mesh": [["Ni to 3 Ni; Cl to 1 Ni; H to 1 Ni", 0.0], ["Ni to 3 Ni; Cl to 1 Ni; H to 1 Ni", 0.02]], "structure_Å": "Ni1 0.00 0.00 1.83; Cl2 1.80 -1.04 2.41; H3 -1.37 0.80 1.71; Ni(s) 0.95 0.95 -0.04; Ni(s) -0.35 -1.30 -0.04; Ni(s) -1.54 0.89 0.11; Ni(s) 2.16 -1.25 0.15"}, "run_times": ["a search for a fragment's poses with the learned potential PET-MAD (67 atoms): 115 s on 16 vCPUs (AMD EPYC).", "relaxations with a learned potential, and not DFT (67 atoms): 11 s on one shared H100.", "rev-vdW-DF2 relaxation of a slab, 4 runs (64 to 67 atoms): 78 to 533 s each on 16 vCPUs (AMD EPYC, Intel Xeon).", "rev-vdW-DF2 single point on a slab, with a search for lower electronic states, 3 runs (64 to 67 atoms): 131 to 168 s each on 16 vCPUs (AMD EPYC, Intel Xeon).", "r²SCAN+rVV10 single point on a slab, with a search for lower electronic states, 2 runs (64 to 67 atoms): 550 to 761 s each on 16 vCPUs (Intel Xeon).", "optB88-vdW single point on a slab, with a search for lower electronic states, 2 runs (64 to 67 atoms): 158 to 333 s each on 16 vCPUs (AMD EPYC, Intel Xeon).", "RPBE single point on a slab, with a search for lower electronic states, 2 runs (64 to 67 atoms): 316 to 454 s each on 16 vCPUs (Intel Xeon).", "rev-vdW-DF2 force constants of an adsorbate by finite differences in the DFT code (67 atoms): 1,083 s on 16 vCPUs (Intel Xeon)."]}